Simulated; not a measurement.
{"formula": "Au8GaSb2", "space_group": "C2/m", "property": "relaxed structure and formation energy", "method": {"name": "r²SCAN", "program": "dft", "known_error": "On alloys and other crystals with few anions or none in our tests, it missed measured formation enthalpies by 0.05 eV per atom and volumes by 1.5% on average. Its competing phases and elements may have used any of our builds. Put on one zero, their energies agreed within 0.13 meV per atom in nine of ten, but about one magnetic run in fifty ended in another state."}, "notes": ["The values with spin–orbit coupling rest on a further run, with no atom moved. All the others leave it out.", "The hull is built from a list of measured and predicted phases of these elements, in the same method. Most of those were relaxed by a learned potential and then loosely by DFT, which in a few left the potential's cell as it was.", "In our tests the cohesive energies of 22 transition metals missed by 0.4 eV per atom on average, and a compound carries its elements' errors in proportion.", "The states at the Fermi level are averaged over about 0.1 eV.", "A label such as Au1 counts that element's sites, in the structure's order.", "The formation energy is relative to fcc Au, α-Ga and rhombohedral Sb.", "Our list of phases has no other structure of this formula, so none was compared."], "structure": {"cell": {"a": 18.418, "b": 3.739, "c": 6.653, "beta": 95.6}, "sites": [["Au", "4i", 0.0768, 0, 0.4583], ["Au", "4i", 0.1798, 0, 0.1772], ["Au", "4i", 0.3076, 0, 0.5058], ["Au", "4i", 0.4811, 0, 0.2588], ["Ga", "2a", 0, 0, 0], ["Sb", "4i", 0.3376, 0, 0.1116]], "relaxed_in": "r²SCAN", "before_relaxation": {"source": "a calculated one from the Alexandria database", "space_group": "C2/m", "cell": {"a": 17.95, "b": 3.913, "c": 6.666, "beta": 95.86}, "sites": [["Au", "4i", 0.0792, 0, 0.4776], ["Au", "4i", 0.1724, 0, 0.1632], ["Au", "4i", 0.3061, 0, 0.5231], ["Au", "4i", 0.4868, 0, 0.2578], ["Ga", "2a", 0, 0, 0], ["Sb", "4i", 0.3353, 0, 0.1217]]}}, "values": {"formation_energy_eV_per_atom": 0.01, "energy_above_hull_meV_per_atom": 69, "cohesive_energy_eV_per_atom": 3.2, "band_gap_eV": 0.0, "states_at_fermi_level_per_eV_per_atom": 0.36, "unenhanced_sommerfeld_coefficient_mJ_per_K2_per_mol_of_atoms": 0.84, "density_g_per_cm3": 13.76, "volume_Å3_per_atom": 20.73, "magnetic_order": "none", "formation_energy_with_spin_orbit_eV_per_atom": 0.008, "band_gap_with_spin_orbit_eV": 0.0, "states_at_fermi_level_with_spin_orbit_per_eV_per_atom": 0.36, "dimensions_of_bonding": 3, "is_polar": false, "nearest_neighbours_Å": {"Au–Ga": 2.59, "Au–Sb": 2.68, "Au–Au": 2.79}, "neighbours": {"Au1": "8 Au at 2.79 to 2.93 Å and 1 Ga at 3.23 Å", "Au2": "3 Sb (2 at 2.68 and 1 at 2.98 Å), 4 Au (1 at 2.79, 2 at 2.81 and 1 at 3.05 Å) and 1 Ga at 3.41 Å", "Au3": "1 Sb at 2.73 Å and 7 Au at 2.81 to 3.05 Å", "Au4": "2 Ga at 2.59 Å, 1 Sb at 2.73 Å and 4 Au (2 at 2.81 and 2 at 2.93 Å)", "Ga": "8 Au (4 at 2.59, 2 at 3.23 and 2 at 3.41 Å)", "Sb": "5 Au (2 at 2.68, 2 at 2.73 and 1 at 2.98 Å)"}, "shortest_distances_of_other_pairs_Å": {"Ga–Sb": 3.66, "Ga–Ga": 3.74, "Sb–Sb": 3.74}, "lowest_mixture_of_other_formulas": [{"formula": "Au", "share_of_atoms": 0.5}, {"formula": "AuSb2", "space_group": "Pa-3", "share_of_atoms": 0.273, "formation_energy_eV_per_atom": -0.059, "structure_is_from": "the Materials Project"}, {"formula": "Au3Ga2", "space_group": "Pnma", "share_of_atoms": 0.227, "formation_energy_eV_per_atom": -0.187, "structure_is_from": "Alexandria"}], "energy_above_that_mixture_meV_per_atom": 69}, "notes_on_the_results": {"notes": ["DFT reaches this structure both by itself and after a learned potential has taken the relaxation's first steps. No distortion of lower symmetry was looked for, except any that an order of spins or orbitals brings, so the crystal may be unstable against one.", "No lower state came from starting with parallel or opposed spins."]}, "run_times": {"relaxation_and_ground_state": ["The learned potential PET-MAD, first guess at the structure, which DFT may not use (11 atoms): 11 s on 4 vCPUs (AMD EPYC).", "r²SCAN single point, 4 runs (11 atoms): from 25 s (36 k-points, spin-polarised) to 58 s (48 k-points, spin-polarised) on 4 vCPUs (Intel Xeon), summing to 2.7 min.", "r²SCAN single point, 9 runs: from 6 s (11 atoms, 144 k-points, spin-polarised, light settings) to 59 s (22 atoms, 80 k-points, spin-polarised, light settings) on 16 vCPUs, summing to 4.4 min.", "r²SCAN relaxation, 3 runs (11 atoms): from 11 s (80 k-points, 6 steps) to 46 s (392 k-points, 6 steps) on 16 vCPUs (Intel Xeon), summing to 94 s.", "r²SCAN single point with band energies (11 atoms, 225 k-points, bands at 282 k-points): 51 s on 16 vCPUs (Intel Xeon).", "r²SCAN single point with density of states (11 atoms, 135 k-points, 1,080-point k-mesh for the density of states): 24 s on 16 vCPUs (Intel Xeon).", "r²SCAN+SOC single point with density of states (11 atoms, 135 k-points, 1,080-point k-mesh for the density of states): 1.9 min on 16 vCPUs (Intel Xeon).", "Together these used 2.6 vCPU-hours."]}}